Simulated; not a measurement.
{"formula": "KAlMo2O8", "space_group": "P-3m1", "property": "lattice thermal conductivity", "of": {"temperature_K": 300}, "method": {"name": "harmonic phonons by finite displacements in r²SCAN", "program": "Our DFT code for the forces and phonopy 4.13 for the interpolation, with our own scripts for the force constants and sums", "known_error": "In our tests of r²SCAN, 11 of 136 crystals with a measured structure had an imaginary mode, and in 7 crystals whose lowest mode was at 20i to 73i cm⁻¹, VASP's lay within 9 cm⁻¹ of it."}, "notes": ["The remaining notes are on the crystal's structure and ground state.", "In a wide-gap oxide of Ti, V, Nb, Ta, Mo or W, the gap in r²SCAN is typically 0 to 15% below the measured edge of absorption, by our tests."], "caution": "Some of these results are doubtful; see the notes after them.", "values": {"conductivity_W_per_m_K": null}, "structure": {"cell": {"a": 5.554, "c": 7.024}, "sites": [["K", "1a", 0, 0, 0], ["Al", "1b", 0, 0, 0.5], ["Mo", "2d", "1/3", "2/3", 0.2618], ["O", "2d", "1/3", "2/3", 0.0166], ["O", "6i", 0.158, 0.842, 0.341]], "relaxed_in": "r²SCAN", "starting_structure": "a calculated one from the Materials Project"}, "ground_state": {"method": "r²SCAN", "program": "our DFT code", "energy_above_hull_meV_per_atom": 0, "magnetic_order": "none"}, "notes_on_the_results": {"notes": ["No conductivity was calculated, since the Boltzmann equation needs every phonon to be real.", "There are imaginary modes at 2 of the 4 wavevectors that were calculated. The lowest calculated mode is 23i cm⁻¹ at A. It has 58% of its kinetic energy on O, 28% on K and 14% on Mo. K moves furthest. So the crystal would probably distort at 0 K, unless zero-point motion prevents it. Heat can make such a structure stable, which harmonic phonons can't show."]}, "run_times": {"this_property": ["Our DFT code, r²SCAN single point, 42 runs: from 7 s (12 atoms, 4×4×4 k-mesh) to 43 s (24 atoms, 32 k-points) on 4 vCPUs (AMD EPYC), summing to 20 min.", "Our DFT code, r²SCAN DFPT permittivity and Born charges with their ground state (12 atoms, 4×4×4 k-mesh, further k-points of its own for the field's response): 7 s on 16 vCPUs (AMD EPYC).", "phonopy, phonon spectrum and thermal properties from given force constants (12 atoms): 7 s on 4 vCPUs (Intel Xeon).", "phonopy, phonon density of states from given force constants (12 atoms): 3 s on 4 vCPUs (Intel Xeon).", "Together these used 83 vCPU-minutes."]}}